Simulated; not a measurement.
{"formula": "Au2Zn3", "space_group": "P-3m1", "property": "relaxed structure and formation energy", "method": {"name": "r²SCAN", "program": "our DFT code", "known_error": "On alloys and other crystals with few anions or none in our tests, it missed measured formation enthalpies by 0.05 eV per atom and volumes by 1.5% on average. Its competing phases and elements may have used any of our builds. Put on one zero, their energies agreed within 0.13 meV per atom in nine of ten, but about one magnetic run in fifty ended in another state."}, "notes": ["A learned potential took the relaxation's first steps, and DFT finished it. No distortion of lower symmetry was looked for, except any that an order of spins or orbitals brings, so the crystal may be unstable against one.", "The values with spin–orbit coupling rest on a further run, with no atom moved. All the others leave it out. In our tests on six compounds, our DFT code and VASP differed by 0.01 eV per atom on average in the coupling's effect on the formation energy.", "The hull is built from a list of measured and predicted phases of these elements, in the same method. Most of those were relaxed by a learned potential and then loosely by DFT, which in a few left the potential's cell as it was.", "In our tests the cohesive energies of 22 transition metals missed by 0.4 eV per atom on average, and a compound carries its elements' errors in proportion.", "The states at the Fermi level are averaged over about 0.1 eV.", "A label such as Zn1 counts that element's sites, in the structure's order.", "The formation energy is relative to fcc Au and hcp Zn."], "structure": {"cell": {"a": 4.307, "c": 5.346}, "sites": [["Au", "2d", "1/3", "2/3", 0.1663], ["Zn", "1a", 0, 0, 0], ["Zn", "2d", "1/3", "2/3", 0.6429]], "relaxed_in": "r²SCAN", "before_relaxation": {"source": "a calculated one from the Alexandria database", "space_group": "P-3m1", "cell": {"a": 4.393, "c": 5.369}, "sites": [["Au", "2d", "1/3", "2/3", 0.1633], ["Zn", "1a", 0, 0, 0], ["Zn", "2d", "1/3", "2/3", 0.6444]]}}, "values": {"formation_energy_eV_per_atom": -0.212, "energy_above_hull_meV_per_atom": 0, "cohesive_energy_eV_per_atom": 2.46, "band_gap_eV": 0.0, "states_at_fermi_level_per_eV_per_atom": 0.29, "unenhanced_sommerfeld_coefficient_mJ_per_K2_per_mol_of_atoms": 0.69, "density_g_per_cm3": 11.41, "volume_Å3_per_atom": 17.17, "magnetic_order": "none", "formation_energy_with_spin_orbit_eV_per_atom": -0.227, "band_gap_with_spin_orbit_eV": 0.0, "states_at_fermi_level_with_spin_orbit_per_eV_per_atom": 0.3, "dimensions_of_bonding": 3, "is_polar": false, "nearest_neighbours_Å": {"Au–Zn": 2.55}, "neighbours": {"Au": "8 Zn at 2.55 to 2.80 Å and 3 Au at 3.06 Å", "Zn1": "6 Au at 2.64 Å and 6 Zn at 3.13 Å", "Zn2": "5 Au (1 at 2.55, 3 at 2.69 and 1 at 2.80 Å) and 6 Zn (3 at 2.92 and 3 at 3.13 Å)"}, "lowest_mixture_of_other_formulas": [{"formula": "AuZn", "space_group": "P2_13", "share_of_atoms": 0.6, "formation_energy_eV_per_atom": -0.232, "structure_is_by_analogy": true}, {"formula": "AuZn3", "space_group": "Pm-3n", "share_of_atoms": 0.4, "formation_energy_eV_per_atom": -0.18, "structure_is_from": "the Materials Project"}], "energy_above_that_mixture_meV_per_atom": -1}, "notes_on_the_results": {"notes": ["The AuZn in the mixture lies 10 meV per atom below a measured form, which is in space group Pm-3m (COD 1510322).", "Another structure of this formula, one from Alexandria in space group Cmcm, lies 1 meV per atom above the crystal, which counts as a tie, and its volume is about 11% smaller.", "No lower state came from starting with parallel spins."]}, "run_times": {"relaxation_and_ground_state": ["The learned potential PET-MAD, first guess at the structure, which DFT may not use (5 atoms): 10 s on 4 vCPUs (AMD EPYC).", "Our DFT code, r²SCAN single point, 5 runs (5 atoms): from 6 s (448 k-points, light settings) to 9 s (1,152 k-points) on 4 vCPUs (AMD EPYC), summing to 39 s.", "Our DFT code, r²SCAN relaxation (5 atoms, 525 k-points, 5 steps): 12 s on 4 vCPUs (AMD EPYC).", "Our DFT code, r²SCAN single point with band energies (5 atoms, 486 k-points, bands at 250 k-points): 10 s on 4 vCPUs (AMD EPYC).", "Our DFT code, r²SCAN single point with density of states (5 atoms, 288 k-points, 2,304-point k-mesh for the density of states): 11 s on 4 vCPUs (AMD EPYC).", "Our DFT code, r²SCAN+SOC single point with density of states (5 atoms, 288 k-points, 2,304-point k-mesh for the density of states): 15 s on 16 vCPUs (AMD EPYC).", "Together these used 9.5 vCPU-minutes."]}}